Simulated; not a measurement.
{"formula": "AuScSe2", "space_group": "R-3m", "property": "electric field gradients and quadrupole couplings", "method": {"name": "r²SCAN+rVV10", "program": "dft", "known_error": "These runs use's own PAW data, which differ from the ground state's."}, "notes": ["The gradients are for atoms at rest. Vzz is the tensor's principal value of largest size. A coupling is the size of eQVzz/h, for the isotope's tabulated quadrupole moment Q (Stone, IAEA, INDC(NDS)-0833, 2021).", "Spin–orbit coupling is left out, which can move the gradients at and beside Au. In our tests it moved some heavy elements' by next to nothing, and Bi's in Bi₂Se₃ by over half.", "The remaining notes are on the crystal's structure and ground state.", "With spin–orbit coupling a gap in r²SCAN+rVV10 is usually too narrow, so it needn't be nearer the real one than the gap without."], "caution": "The crystal's structure or ground state is in some doubt; see the notes after the results.", "values": {"sites": {"Au": {"Vzz_1e21_V_per_m2": -40.6, "asymmetry": 0.0, "Vzz_axis": "along c (towards a neighbouring Se)", "isotope": "197Au", "quadrupole_coupling_size_MHz": 537, "highest_NQR_line_MHz": 269}, "Sc": {"Vzz_1e21_V_per_m2": -0.32, "asymmetry": 0.0, "isotope": "45Sc", "quadrupole_coupling_size_MHz": 1.72, "highest_NQR_line_MHz": 0.369}, "Se": {"Vzz_1e21_V_per_m2": 15.8, "asymmetry": 0.0}}}, "structure": {"cell": {"a": 3.918, "c": 23.101}, "sites": [["Au", "3a", 0, 0, 0], ["Sc", "3b", 0, 0, 0.5], ["Se", "6c", 0, 0, 0.1038]], "relaxed_in": "r²SCAN+rVV10", "starting_structure": "a calculated one from the Alexandria database"}, "ground_state": {"method": "r²SCAN+rVV10", "program": "dft", "energy_above_hull_meV_per_atom": 106, "magnetic_order": "none"}, "notes_on_the_results": {"notes": ["By Löwdin's projections in the DFT code, Au's d orbitals hold 9.74 electrons, and dxy + dx²−y² − (dxz + dyz)/2 − dz² is +0.22, with z along the axis of Vzz. These counts move charge from anions to cations, so they compare only between sites with like neighbours, and to about 0.03 electron. A positive imbalance makes Vzz more positive, but uneven p orbitals, which aren't counted, often outweigh it.", "The gradient at Au is less sure than the known error says. Those of linear gold(I) were 11 to 38% too small, and those of square-planar gold(III) up to 1.9 mm/s off, most of all where the measured one is near zero.", "The remaining notes are on the crystal's structure and ground state.", "At its size, the gap in r²SCAN+rVV10 is typically 20 to 40% too narrow, by our tests, and can be under half the real one."]}, "run_times": {"this_property": ["r²SCAN+rVV10 single point with electric field gradients (4 atoms, 400 k-points): 9 s on 4 vCPUs (Intel Xeon).", "r²SCAN+rVV10 single point (4 atoms, 400 k-points): 10 s on 4 vCPUs (AMD EPYC).", "Together these used 76 vCPU-seconds."]}}